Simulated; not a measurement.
{"formula": "RbMn(CO3)2", "space_group": "P-1", "property": "magnetic ground state among collinear orders", "method": {"name": "r²SCAN+U (U = 1.7 eV on Mn)", "program": "dft", "known_error": "On oxides and halides with a U in our tests, it told rightly whether a magnet has a net moment or is an antiferromagnet in 158 of 184, missed measured ordered moments by 0.3 μB on average, and gave an order to 10 of 11 that really have none. Its competing phases and elements may have used any of our builds. Put on one zero, their energies agreed within 0.13 meV per atom in nine of ten, but about one magnetic run in fifty ended in another state."}, "notes": ["The moments are spins alone, and a site's is that within a sphere whose radius is about 0.4 of its atom's shortest bond.", "A label such as O3 counts that element's sites, in the structure's order.", "In our tests on oxides, the gap in r²SCAN with a U missed measured ones by 0.5 eV on average, and was about as often too wide as too narrow."], "caution": "Some of these results are doubtful; see the notes after them.", "values": {"magnetic_order": "antiferromagnetic", "kind_of_order_is_decided_in_this_method": true, "net_moment_μB_per_formula_unit": 0.0, "site_moments_μB": {"Mn": [3.42, -3.42], "O3": [0.03, -0.03]}, "list_of_orders": [{"order": "the ground state's order (spins opposed in none of the Mn–Mn pairs at 4.70 Å, all at 4.92 Å and all at 6.92 Å)", "energy_meV_per_magnetic_atom": -8.5}, {"order": "spins opposed in none of the Mn–Mn pairs at 4.70 Å, all at 4.92 Å and none at 6.92 Å", "energy_meV_per_magnetic_atom": -8.5}, {"order": "parallel spins", "energy_meV_per_magnetic_atom": 0}, {"order": "spins opposed in none of the Mn–Mn pairs at 4.70 Å, none at 4.92 Å and all at 6.92 Å", "energy_meV_per_magnetic_atom": 0.0}, {"order": "spins opposed in all of the Mn–Mn pairs at 4.70 Å, none at 4.92 Å and none at 6.92 Å", "energy_meV_per_magnetic_atom": 2.1}]}, "structure": {"cell": {"a": 4.705, "b": 4.919, "c": 6.917, "alpha": 92.51, "beta": 107.42, "gamma": 118.16}, "sites": [["Rb", "1a", 0, 0, 0], ["Mn", "1g", 0, 0.5, 0.5], ["C", "2i", 0.449, 0.2416, 0.6753], ["O", "2i", 0.2066, 0.2975, 0.6798], ["O", "2i", 0.2696, 0.5244, 0.331], ["O", "2i", 0.4165, 0.9764, 0.6953]], "relaxed_in": "r²SCAN+U (U = 1.7 eV on Mn)", "starting_structure": "a guess, made by putting other elements into another crystal's structure, and relaxing or resizing it with learned potentials"}, "ground_state": {"method": "r²SCAN+U", "program": "dft", "energy_above_hull_meV_per_atom": 0}, "notes_on_the_results": {"notes": ["By their coarse meshes of k-points, the list's energies can be several meV off.", "Learned potentials relaxed some other structures of this formula and put them higher, and DFT didn't calculate them, so one may still be lower.", "Spins are parallel out to 4.70 Å, and opposed in all of the Mn–Mn pairs at 4.92 Å and in all at 4.95 Å. The spins form alternating (0 1 −1) layers, 4.0 Å apart.", "This is the lowest state found from eight collinear starts. The list's distances and energies, per Mn, are from rougher runs with fewer k-points, on the structure relaxed from parallel spins. With the full k-points, and relaxed only where that promised a gain, this state lies 8.5 meV per Mn below parallel spins. Relaxing this order promised next to no gain, so its structure is the one to which the parallel start relaxed. The list leaves out further states, from +2.1 up.", "The electrons with a U may settle in several states, and this is the lowest that a search found in this cell."]}}